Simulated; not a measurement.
{"material": "amorphous Si₆₄Ca₂₃Zr₁₃ oxynitride with 44% N", "nominal_atomic_percent": {"Ca": 9.38, "N": 26.05, "O": 33.15, "Si": 26.11, "Zr": 5.3}, "how_its_cells_were_made": "The learned potential PET-MAD-S 1.6 cooled 6 melts of about 100 atoms (starting temperature 3600 to 4200 K) at 80 to 92 K/ps, with its pressure corrected to DFT's, to 45% of their starting temperature, and then to 300 K in a few ps. VASP, in r²SCAN+rVV10 without spin, then relaxed each glass's atoms and volume at 0 K. Springs kept the hot anions from pairing. So fast a quench leaves more disorder than a real glass has, and the composition may really crystallise or unmix.", "cell": "Number 3 of 6. One cell's values scatter about the glass's.", "atoms_in_the_cell": {"Ca": 9, "N": 26, "O": 32, "Si": 26, "Zr": 5}, "structure": {"method": "A learned potential's quench, last relaxed in r²SCAN+rVV10 by our DFT code.", "cubic_cell_side_angstrom": 10.739, "positions_angstrom": {"Ca": [[0.5, 8.56, 7.39], [9.47, 7.14, 1.8], [6.07, 1.55, 6.83], [6.62, 8.89, 5.64], [3.04, 1.18, 1.61], [6.45, 2.09, 2.38], [9.24, 1.52, 7.88], [5.73, 7.85, 2.12], [9.09, 10.2, 0.15]], "N": [[5.85, 4.74, 7.75], [5.37, 8.17, 10.66], [4.51, 1.4, 3.56], [3.78, 6.48, 8.9], [8.93, 9.94, 4.14], [8.83, 8.27, 6.57], [10.29, 5.98, 6.25], [3.28, 0.71, 9.86], [2.02, 2.33, 4.51], [0.91, 3.73, 6.68], [8.66, 7.21, 4.01], [7.25, 6.11, 5.81], [7.43, 5.94, 2.06], [10.58, 1.05, 5.88], [7.61, 3.67, 0.96], [6.6, 5.77, 10.0], [8.64, 5.72, 8.18], [4.21, 5.43, 5.94], [2.01, 6.55, 0.49], [10.19, 3.97, 10.08], [7.58, 4.23, 3.87], [2.1, 4.35, 9.35], [4.81, 5.54, 0.92], [4.17, 9.19, 8.54], [3.22, 6.55, 3.39], [1.73, 3.31, 1.27]], "O": [[7.91, 3.01, 6.52], [4.07, 4.05, 3.59], [7.91, 8.78, 1.76], [5.13, 10.51, 5.73], [10.66, 8.44, 0.32], [7.11, 8.83, 8.68], [8.26, 1.69, 4.36], [1.14, 4.94, 4.06], [9.91, 3.64, 4.77], [7.88, 0.55, 1.92], [6.17, 9.83, 3.45], [3.58, 9.55, 3.75], [10.49, 1.34, 3.11], [4.86, 2.44, 8.68], [1.27, 8.27, 2.48], [0.33, 8.49, 5.04], [5.37, 7.49, 6.98], [9.59, 9.93, 8.62], [7.72, 3.39, 9.12], [2.2, 1.56, 7.29], [0.93, 1.89, 9.64], [2.71, 7.97, 6.51], [4.3, 2.76, 5.98], [1.06, 6.71, 8.68], [2.52, 9.2, 0.3], [8.99, 1.55, 10.26], [9.89, 4.52, 2.21], [5.9, 0.14, 9.72], [1.61, 10.13, 8.71], [7.68, 10.7, 6.98], [5.71, 6.36, 3.91], [4.96, 1.98, 0.68]], "Si": [[9.44, 8.43, 4.85], [3.7, 2.59, 4.47], [6.54, 5.13, 0.81], [8.34, 3.19, 5.02], [8.7, 3.1, 10.4], [8.33, 9.45, 7.77], [0.27, 4.73, 5.42], [4.85, 1.42, 9.93], [1.19, 2.1, 6.02], [1.97, 1.03, 8.78], [5.74, 5.9, 6.55], [4.77, 10.6, 4.18], [5.07, 6.58, 10.2], [7.25, 4.9, 8.69], [9.68, 0.78, 4.45], [1.06, 3.4, 10.39], [2.24, 6.04, 9.6], [7.39, 6.03, 4.06], [2.99, 9.78, 9.6], [8.31, 4.47, 2.32], [4.27, 5.59, 4.29], [8.71, 6.48, 6.67], [1.39, 8.13, 0.87], [3.87, 7.77, 7.63], [5.71, 9.25, 9.44], [7.78, 9.99, 2.81]], "Zr": [[3.91, 4.0, 7.61], [2.23, 8.13, 4.25], [2.94, 5.23, 1.79], [10.7, 5.02, 8.21], [0.57, 3.17, 3.03]]}}, "density": {"method": "The volume that VASP's r²SCAN+rVV10 gave after the learned potential's quench.", "known_error": "It was 4% from the measured density (root mean square) in 45 oxide glasses and dense films.", "g_per_cm3": 3.25}, "thermal_conductivity": {"method": "Calculated by the harmonic theory of Allen and Feldman, in r²SCAN+rVV10 without spin, by our plane-wave PAW DFT code. That relaxed the cell's atoms again at its volume, to 0.003 eV/Å, and found its force constants by perturbation theory, at 500 eV and Γ. They were interpolated to 4×4×4 wavevectors, with the long-ranged forces of the Born charges. A mode's diffusivity sums its couplings to the others by the heat flux, and we gave that sum's delta function a Gaussian's standard deviation of 1.5 meV, which is four spacings of the lower half of the modes. The modes have Bose–Einstein statistics, and the structure is frozen at every temperature. Anharmonicity, the long free paths of sound waves, any electrons' heat and a film's interfaces are left out.", "known_error": "It usually reads low, and it failed its check on films. For about 55 bulk oxide glasses at room temperature, it gave a median 0.8 of the measured value, and 0.65 to 1.1 for eight in ten. About a quarter of those were measured as diffusivities, which we multiplied by our own heat capacities. For 19 oxide and nitride films the median was 0.8 too, but that range was 0.5 to 1.6, and it predicted the changes between one laboratory's films no better than assuming none. In–Zn and In–Ga–Zn oxides read 0.45 to 0.75, and no oxide of Hf or Zr could be checked. Other temperatures are nearly unchecked, and the cold values can be much lower still, as Si₃N₄'s was at 100 K.", "at_300_k_w_per_m_k": 0.874, "along_x_y_and_z_at_300_k_w_per_m_k": [0.868, 0.856, 0.898], "by_temperature_w_per_m_k": {"100 K": 0.413, "150 K": 0.59, "200 K": 0.715, "250 K": 0.806, "300 K": 0.874, "400 K": 0.966, "500 K": 1.02, "600 K": 1.06}}, "dielectric_response": {"method": "Perturbation theory in r²SCAN+rVV10 by our DFT code, on a shifted 2×2×2 mesh, with the ions' part from the harmonic modes at Γ. One soft mode can dominate that part in a cell.", "known_error": "These weren't themselves checked against measurements. In 356 oxide cells both constants were a median 2% above those of a method in VASP, whose static constant erred by about 25% against measured oxides. That one was 1.6 to 1.8 times too high for five of nine films with much La or Zr, and only 0.4 to 0.6 of the four highest measured constants, those of Nb₂O₅, SrTa₂O₆, LaLuO₃ and a bismuth borate.", "electronic_dielectric_constant": 3.6, "static_dielectric_constant": 9.89, "mean_born_charges_e": {"Ca": 2.46, "N": -2.42, "O": -2.02, "Si": 3.19, "Zr": 4.48}}, "run_times": ["r²SCAN+rVV10 relaxation, perturbation theory with a field and Allen–Feldman sums in our DFT code (98 atoms): 454 s on 16 vCPUs (AMD EPYC)."]}